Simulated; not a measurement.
{"formula": "Cr3CoRh4", "space_group": "I4/mmm", "property": "magnetic ground state among collinear orders", "method": {"name": "r²SCAN", "program": "dft", "known_error": "On metals of V to Ni other than oxides and halides in our tests, it told rightly whether a magnet has a net moment or is an antiferromagnet in 82 of 96, made strong magnets' net moments 14% too large on average, and gave moments to 13 of 22 that have no magnetic order. Its competing phases and elements may have used any of our builds. Put on one zero, their energies agreed within 0.13 meV per atom in nine of ten, but about one magnetic run in fifty ended in another state."}, "notes": ["The moments are spins alone, and a site's is that within a sphere whose radius is about 0.4 of its atom's shortest bond.", "A label such as Cr1 counts that element's sites, in the structure's order.", "r²SCAN puts the magnetic metals Cr, Fe and Co too low in energy beside many of their compounds, so one that has been made can seem unstable, most of all where that element is among its competing phases.", "Plain r²SCAN's moments in the antiferromagnetic metals that we tested were about right where the measured ones are large, but 1 to 2 μB too high where those are about 2 μB or less. Plain r²SCAN also gives moments, small or large, to many metals that have no magnetic order.", "r²SCAN's large moments on Cr made several metals' volumes over 5% too large in our tests."], "caution": "Some of these results are doubtful; see the notes after them.", "values": {"magnetic_order": "antiferromagnetic", "kind_of_order_is_decided_in_this_method": true, "net_moment_μB_per_formula_unit": 0.0, "site_moments_μB": {"Cr1": [2.69, -2.69], "Cr2": [2.84, -2.84], "Co": [2.16, -2.16], "Rh": [0.28, -0.28]}, "list_of_orders": [{"order": "the ground state's order (spins opposed in all of the Co–Cr1 pairs at 2.70 Å, all of the Cr2–Cr2 pairs at 2.70 Å and none of the Co–Cr2 pairs at 3.63 Å)", "energy_meV_per_magnetic_atom": -328}, {"order": "spins opposed in none of the Co–Cr1 pairs at 2.70 Å, all of the Cr2–Cr2 pairs at 2.70 Å and half of the Co–Cr2 pairs at 3.63 Å", "energy_meV_per_magnetic_atom": -207}, {"order": "spins opposed in half of the Co–Cr1 pairs at 2.70 Å, half of the Cr2–Cr2 pairs at 2.70 Å and all of the Co–Cr2 pairs at 3.63 Å", "energy_meV_per_magnetic_atom": -168}, {"order": "Co opposed to Cr (spins opposed in all of the Co–Cr1 pairs at 2.70 Å, none of the Cr2–Cr2 pairs at 2.70 Å and all of the Co–Cr2 pairs at 3.63 Å)", "energy_meV_per_magnetic_atom": -155}, {"order": "parallel spins", "energy_meV_per_magnetic_atom": 0}]}, "structure": {"cell": {"a": 3.817, "c": 14.565}, "sites": [["Cr", "2a", 0, 0, 0], ["Cr", "4e", 0, 0, 0.2506], ["Co", "2b", 0, 0, 0.5], ["Rh", "8g", 0, 0.5, 0.1217]], "relaxed_in": "r²SCAN", "starting_structure": "a calculated one from the Alexandria database"}, "ground_state": {"method": "r²SCAN", "program": "dft", "energy_above_hull_meV_per_atom": 24}, "notes_on_the_results": {"notes": ["By their coarse meshes of k-points, the list's energies can be several meV off.", "Spins are opposed in all of the Co–Cr1 pairs at 2.70 Å and in all of the Cr2–Cr2 pairs at 2.70 Å. The spins form alternating (100) layers, 1.9 Å apart.", "This is the lowest state found from 22 collinear starts. The list's distances and energies, per Cr or Co atom, are from rougher runs with fewer k-points, on one structure close to the final one. With the two compared states relaxed and with the full k-points, this state lies 255 meV per Cr or Co atom below parallel spins. The list leaves out further states, from −108 up."]}}